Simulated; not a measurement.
{"formula": "GdPt2", "space_group": "Fd-3m", "property": "relaxed structure and ground state", "method": {"name": "PBE0", "program": "dft", "in_general": "The crystal is relaxed with density functional theory in a plane-wave PAW code, using PBE0, a hybrid functional with a quarter of exact exchange, with spin. DFT starts from a learned potential's guess (PET-MAD or PET-OMat) where that lies near the starting structure, and from the starting structure too where the guess goes far. A few collinear magnetic orders are tried wherever a moment survives, and the relaxation keeps the starting symmetry unless such an order lowers it. All this is at 0 K, for perfectly ordered crystals, without zero-point energy, spin–orbit coupling, a Hubbard U or long-range dispersion forces. Here r²SCAN relaxes each crystal first and searches its magnetic orders. PBE0 then relaxes it again on a coarser k-mesh, and its energy is corrected to the usual mesh by the change that r²SCAN shows between the two. In HSE06, where we tested it, that leaves an error of about 2 meV per atom in an insulator, and up to 20 in a metal. Where both functionals give a crystal no moments and a gap of over 0.15 eV, and r²SCAN shows that the coarser mesh displaces its structure, that is corrected in the same way."}, "notes": ["PBE0 began from r²SCAN's result, and ran on a coarser k-mesh. Its energy is corrected to the usual mesh by the change that r²SCAN shows between the two, which in a metal leaves it uncertain by 5 to 20 meV per atom."], "values": {"volume_Å3_per_atom": 18.86, "density_g_per_cm3": 16.06, "formation_energy_eV_per_atom": -1.177, "band_gap_eV": 0.0, "magnetic_order": "antiferromagnetic", "net_spin_moment_μB_per_formula_unit": 0.0, "largest_atomic_spin_moment_μB": 7.09}, "structure": {"origin_choice": 2, "cell": {"a": 7.678}, "sites": [["Gd", "8a", 0.125, 0.125, 0.125], ["Pt", "16d", 0.5, 0.5, 0.5]], "relaxed_in": "PBE0", "starting_structure": "a measured one from the Crystallography Open Database", "before_relaxation": {"space_group": "Fd-3m", "origin_choice": 2, "cell": {"a": 7.634}, "sites": [["Gd", "8a", 0.125, 0.125, 0.125], ["Pt", "16d", 0.5, 0.5, 0.5]]}}, "measured": ["Measured at an unlisted temperature: a = 7.634 Å (Journal of Physics F 6, 1125, 1976; COD 1522996). The relaxed volume is 1.7% larger."], "notes_on_the_results": {"notes": ["Relaxed GdPt₂: space group Fd-3m, 6 atoms in the primitive cell, 18.86 Å³ per atom, 16.06 g/cm³", "Neighbours: Gd has 12 Pt at 3.18 Å and 4 Gd at 3.32 Å. Pt has 6 Pt at 2.71 Å and 6 Gd at 3.18 Å [icosahedron].", "Formation energy: −1.177 eV per atom, from ferromagnetic hcp Gd (space group P6_3/mmc) and fcc Pt (space group Fm-3m, ferromagnetic in the lowest state that our search found in PBE0, unlike the real metal).", "Magnetism: undecided, since its best parallel and opposed orders are too close to rank. The results here are for the one that is antiferromagnetic, with no net moment. Spins are opposed in 3/4 of the Gd–Gd pairs at 3.32 Å. The spins form (111) layers 1.1 to 3.3 Å apart, two up and two down. The moments within atomic spheres, whose radii are about 0.4 of each atom's shortest bond and so grow with it, are Gd ±7.08 μB. r²SCAN searched the magnetic orders from five collinear starts, and its best with opposed spins was then relaxed in PBE0, as were parallel spins. In PBE0 it lies 4.9 meV per Gd below them, give or take 60 on these k-meshes, which is too little to rank them. In r²SCAN itself, the best order with opposed spins lies 1.3 meV per Gd above parallel spins.", "r²SCAN had relaxed the crystal to 18.85 Å³ per atom.", "Band gap (PBE0): none, so it is a metal."]}, "run_times": {"this_calculation": ["r²SCAN single point, 10 runs (spin-polarised): from 4 s (6 atoms, 7×7×7 k-mesh, light settings) to 16 s (6 atoms, 9×9×9 k-mesh) on 4 vCPUs, summing to 1.8 min.", "r²SCAN single point, 5 runs (12 atoms, spin-polarised): from 7 s (256 k-points, light settings) to 13 s (216 k-points, light settings) on 16 vCPUs, summing to 52 s.", "r²SCAN relaxation (6 atoms, 7×7×7 k-mesh, spin-polarised, 4 steps): 9 s on 4 vCPUs (AMD EPYC).", "PBE0 single point, 4 runs (spin-polarised): from 31 s (6 atoms, 128 k-points) to 5.1 min (12 atoms, 64 k-points) on 16 vCPUs (AMD EPYC), summing to 8.9 min.", "PBEsol+U single point, 4 runs (spin-polarised): from 5 s (6 atoms, 3×3×3 k-mesh) to 8 s (12 atoms, 16 k-points) on 4 vCPUs (Intel Xeon), summing to 27 s.", "PBEsol+U search for the lowest filling of the orbitals, 2 runs (spin-polarised, light settings): 6 s (6 atoms, 3×3×3 k-mesh) and 21 s (12 atoms, 16 k-points) on 4 vCPUs (Intel Xeon).", "PBE0 relaxation, 2 runs (spin-polarised): 63 s (6 atoms, 128 k-points, 2 steps) and 9.2 min (12 atoms, 64 k-points, 5 steps) on 16 vCPUs (AMD EPYC).", "Together these used 5.5 vCPU-hours."]}}